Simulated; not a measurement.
{"formula": "CsBa2UO5", "space_group": "Immm", "property": "Bader charges", "method": {"name": "r²SCAN+U (U = 1 eV on uranium), with Bader's analysis of the density", "program": "our DFT code", "known_error": "In our tests on over 100 crystals, our DFT code's and VASP's mean charges of an element differed by 0.01 e in the median, and by about 0.3 e at most, in perchlorates, where our DFT code's match a calculation with all the electrons."}, "notes": ["A Bader charge is not an oxidation state: in a salt it's usually smaller, and in an alloy it also counts how the atoms share the space.", "Our own script averages the atoms' charges, and gives any maximum of the density on a bond between two like atoms of a non-metal or metalloid to those atoms.", "The values leave out spin–orbit coupling.", "The remaining notes are on the crystal's structure and ground state.", "The ground state's moments on uranium are the spins alone, without the orbital moments that spin–orbit coupling brings. The real moments on uranium, and their order, may be quite different, or they may vanish.", "In our tests on UO₂, CeO₂ and CeF₃, the gap in r²SCAN+U was about 1 to 3 eV too narrow (against the measured gaps in Chen and Kaltsoyannis, J. Phys. Chem. C 126, 11426, 2022; Lukens et al., Chemical Science, 2023; and Itoh et al., Journal of Luminescence, 2009).", "With spin–orbit coupling a gap in r²SCAN+U is usually too narrow, so it needn't be nearer the real one than the gap without.", "r²SCAN+U can choose the wrong magnetic order, or give one to a crystal that really has none."], "caution": "The crystal's structure or ground state is in some doubt; see the notes after the results.", "values": {"mean_charges_e": {"Cs": 0.83, "Ba": 1.54, "U": 2.74, "O": -1.33}, "mean_basin_volumes_Å3": {"Cs": 34.8, "Ba": 25.5, "U": 15.2, "O": 16.3}}, "structure": {"cell": {"a": 4.435, "b": 6.722, "c": 12.256}, "sites": [["Cs", "2a", 0, 0, 0], ["Ba", "4j", 0.5, 0, 0.2735], ["U", "2c", 0.5, 0.5, 0], ["O", "2d", 0.5, 0, 0.5], ["O", "8l", 0, 0.2115, 0.3689]], "relaxed_in": "r²SCAN+U (U = 1 eV on uranium)", "starting_structure": "a calculated one from the Alexandria database"}, "ground_state": {"method": "r²SCAN+U", "program": "our DFT code", "energy_above_hull_meV_per_atom": 0, "magnetic_order": "antiferromagnetic"}, "notes_on_the_results": {"notes": ["The remaining notes are on the crystal's structure and ground state.", "One compound that might be among its lowest competing phases, Ba₁₇U₁₁O₄₂ (from the Materials Project, space group P-1, with 70 atoms in its primitive cell), went uncalculated, so the energy above the hull may be too low."]}, "run_times": {"this_property": ["Our DFT code, r²SCAN+U single point with Bader charges (18 atoms, 96 k-points, spin-polarised): 13 s on 16 vCPUs (AMD EPYC)."]}}